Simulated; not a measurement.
{"formula": "Cs2CuSb", "space_group": "Cmcm", "property": "spin–orbit splittings at the band edges", "method": {"name": "r²SCAN with spin–orbit coupling", "program": "dft", "known_error": "In our tests on 11 semiconductors with no atom heavier than tellurium, r²SCAN's split-off energies were typically 5% under the measured ones (in Carrier and Wei, arXiv:cond-mat/0403409), while its gaps are usually too narrow, and its spin splittings have had only one test against measurement (Sakano et al., arXiv:1205.3005)."}, "notes": ["The bands, and so the gap, were made self-consistent with spin–orbit coupling, with no atom moved.", "The crystal has an inversion, which with time reversal keeps every level twofold, so no band's spins are split.", "Coordinates of k are in the reciprocal axes of the conventional cell.", "The remaining notes are on the crystal's structure and ground state.", "The gap in r²SCAN+rVV10 is typically 20 to 30% too narrow, by our tests."], "structure": {"cell": {"a": 11.65, "b": 7.783, "c": 6.886}, "sites": [["Cs", "8g", 0.1646, 0.3262, 0.25], ["Cu", "4a", 0, 0, 0], ["Sb", "4c", 0, 0.7696, 0.25]], "relaxed_in": "r²SCAN+rVV10", "starting_structure": "a calculated one, made by putting other elements into a structure from the Materials Project or the Crystallography Open Database and relaxing it with the learned potential PET-OMat"}, "values": {"r²SCAN_gap_without_the_coupling_eV": 1.41, "r²SCAN_gap_with_the_coupling_eV": 1.41, "valence_top_at": "Γ", "conduction_bottom_at": "zone-boundary point k = (0.5, 0.5, 0)", "valence_spin_splitting_meV": 0, "valence_spin_splitting_coefficient_α_eV_Å": 0, "conduction_spin_splitting_meV": 0, "conduction_spin_splitting_coefficient_α_eV_Å": 0}, "ground_state": {"method": "r²SCAN+rVV10", "program": "dft", "energy_above_hull_meV_per_atom": 44, "magnetic_order": "none"}, "notes_on_the_results": {"notes": ["Without the coupling, neither edge is a threefold level that lies clear of the other bands, so no split-off energy is given."]}, "run_times": {"this_property": ["r²SCAN single point, 2 runs (8 atoms): 10 s (36 k-points) and 16 s (128 k-points) on 4 vCPUs (Intel Xeon).", "r²SCAN single point with band energies, 2 runs (8 atoms, 36 k-points): 15 s (bands at 28 k-points) and 20 s (bands at 55 k-points) on 4 vCPUs (Intel Xeon).", "r²SCAN+SOC single point with band energies (8 atoms, 36 k-points, with a search for the band edges over many further k-points): 18 s on 16 vCPUs (Intel Xeon).", "Together these used 8.9 vCPU-minutes."]}}